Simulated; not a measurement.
{"formula": "Ca2Au4Ga3Sb", "space_group": "P-4m2", "property": "Mössbauer parameters", "of": {"nucleus": "121Sb"}, "method": {"name": "r²SCAN", "program": "dft", "known_error": "In our tests its isomer shifts missed 16 measured ones by 0.5 mm/s on average, and its quadrupole couplings missed 83 measured ones of various elements, three of them Sb's, by 10% in the median."}, "notes": ["The parameters are for atoms at rest. Velocities are for the γ ray of 37.13 keV. The coupling is eQVzz, for the ground level's tabulated quadrupole moment Q of −543 mb (Stone, IAEA, INDC(NDS)-0833, 2021).", "The isomer shift is against InSb, from the density at the nucleus by a straight line that is fitted to the measured shifts of 16 sites. In our tests that line put InSb itself at +0.47 mm/s, and not at zero. How well it ranks similar crystals hasn't been tested.", "Spin–orbit coupling is left out, which can move the gradients at and beside Au and Sb. In our tests it moved some heavy elements' by next to nothing, and Bi's in Bi₂Se₃ by over half."], "structure": {"cell": {"a": 4.43, "c": 10.937}, "sites": [["Ca", "2g", 0, 0.5, 0.2355], ["Au", "1a", 0, 0, 0], ["Au", "1b", 0.5, 0.5, 0], ["Au", "2g", 0, 0.5, 0.6521], ["Ga", "1c", 0.5, 0.5, 0.5], ["Ga", "2g", 0, 0.5, 0.8785], ["Sb", "1d", 0, 0, 0.5]], "relaxed_in": "r²SCAN", "starting_structure": "a calculated one from the Alexandria database"}, "values": {"sites": {"Sb": {"isomer_shift_mm_per_s": -0.95, "quadrupole_coupling_mm_per_s": 3.26, "Vzz_1e21_V_per_m2": -7.43, "asymmetry": 0, "Vzz_axis": "along c"}}}, "ground_state": {"method": "r²SCAN", "program": "dft", "energy_above_hull_meV_per_atom": 70, "magnetic_order": "none"}, "notes_on_the_results": {"notes": ["By Löwdin's projections, Sb's valence shell holds 1.66 s and 3.50 p electrons, of which the p orbital along the axis of Vzz holds 1.29 electrons, and the two across it 1.10 each on average. These counts move charge from anions to cations, so they compare only between sites with like neighbours, and to about 0.03 electron. In our tests an imbalance of under 0.2 electron followed the gradient poorly. In a few test crystals an s electron was worth about −19 mm/s of shift, and a p electron +1."]}, "run_times": {"this_property": ["r²SCAN single point with electric field gradients (10 atoms, 1,960 k-points): 34 s on 16 vCPUs (AMD EPYC).", "r²SCAN single point with electric field gradients (10 atoms, 800 k-points): 55 s on 4 vCPUs (AMD EPYC).", "r²SCAN single point (10 atoms, 384 k-points): 57 s on 4 vCPUs (Intel Xeon).", "Together these used 17 vCPU-minutes."]}}